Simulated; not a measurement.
{"series": "Ions by the loss of Cp from MoCp2X2, in the gas", "what_changes": "the ligand X", "about": "These values are gathered from the members' own records, and the series may have further members that aren't given here. A pair of members is compared in the methods that have both. The methods disagree on it if two put it in opposite orders, each by more than any stated margin, and it's otherwise too close to tell if one is within that margin. Signs are counted likewise. A percentage is null where the mean size is within the margin. Agreement between methods doesn't show that they're right.", "quantities": [{"quantity": "the threshold at 0 K of dissociative attachment, with the electron on what is lost, in eV", "methods_and_checks": ["A threshold is the least energy that an electron has to bring for the parts at rest, with no barrier or resonance calculated, and a negative one means that the step gives out energy. Single points in PySCF, in a triple-zeta basis with diffuse functions (quadruple zeta for CCSD(T)), on ωB97X-D3(BJ) structures, with a shared spin–orbit shift and, unless the value is vertical, zero-point energy. A member may never have been made. Each ion has the lowest form that any start reached. Other isomers weren't searched for, and may lie lower. Thresholds of attachment aren't checked against measurements."], "members": [{"member": "e⁻ + MoCp2H2 → MoCpH2 + Cp⁻ (X = H)", "ωB97M-V": 3.11, "PBE0-D3(BJ)": 3.15, "r²SCAN-D4": 3.08, "B2GP-PLYP-D3(BJ)": 3.64}, {"member": "e⁻ + MoCp2Me2 → MoCpMe2 + Cp⁻ (X = Me)", "note": "The doublet of MoCpMe2 lies too close to its quartet to be sure of its spin. ", "ωB97M-V": 1.86, "PBE0-D3(BJ)": 1.79, "r²SCAN-D4": 1.75, "B2GP-PLYP-D3(BJ)": 2.37}, {"member": "e⁻ + MoCp2F2 → MoCpF2 + Cp⁻ (X = F)", "note": "The methods disagree on the spin of MoCpF2: the doublet is lower in ωB97M-V, by up to 0.04 eV. The relaxed MoCpF2 is taken as the quartet in every method. ", "ωB97M-V": 0.71, "r²SCAN-D4": 0.77, "B2GP-PLYP-D3(BJ)": 1.08}, {"member": "e⁻ + MoCp2Cl2 → MoCpCl2 + Cp⁻ (X = Cl)", "ωB97M-V": 0.76, "PBE0-D3(BJ)": 0.72, "r²SCAN-D4": 0.65, "B2GP-PLYP-D3(BJ)": 1.3}, {"member": "e⁻ + MoCp2Br2 → MoCpBr2 + Cp⁻ (X = Br)", "ωB97M-V": 0.89, "PBE0-D3(BJ)": 0.82, "r²SCAN-D4": 0.7, "B2GP-PLYP-D3(BJ)": 1.42}, {"member": "e⁻ + MoCp2(NH2)2 → MoCp(NH2)2 + Cp⁻ (X = NH2, amido)", "note": "The doublet of MoCp(NH2)2 lies too close to its quartet to be sure of its spin. ", "B2GP-PLYP-D3(BJ)": 0.96}, {"member": "e⁻ + MoCp2(OH)2 → MoCp(OH)2 + Cp⁻ (X = OH, hydroxo)", "note": "The methods disagree on the spin of MoCp(OH)2: the quartet is lower in PBE0-D3(BJ) and r²SCAN-D4, by up to 0.10 eV. The relaxed MoCp(OH)2 is taken as the doublet in every method.", "ωB97M-V": 0.54, "PBE0-D3(BJ)": 0.67, "r²SCAN-D4": 0.72, "B2GP-PLYP-D3(BJ)": 1.0}, {"member": "e⁻ + MoCp2(OMe)2 → MoCp(OMe)2 + Cp⁻ (X = OMe, methoxo)", "ωB97M-V": 0.44, "r²SCAN-D4": 0.58, "B2GP-PLYP-D3(BJ)": 0.87}]}, {"quantity": "the threshold at 0 K of dissociative ionisation, in eV", "methods_and_checks": ["A threshold is the least energy that an electron has to bring for the parts at rest, with no barrier or resonance calculated, and a negative one means that the step gives out energy. Single points in PySCF, in a triple-zeta basis with diffuse functions (quadruple zeta for CCSD(T)), on ωB97X-D3(BJ) structures, with a shared spin–orbit shift and, unless the value is vertical, zero-point energy. A member may never have been made. Each ion has the lowest form that any start reached. Other isomers weren't searched for, and may lie lower. The check that follows covers only the members that are marked as within it. On 16 measured thresholds of dissociative ionisation (of halomethanes, three hydrides and three carbonyls), ωB97M-V is off by a mean of 0.25 eV (2.1%), which passes the limit of 3% that was set beforehand, as do its trends."], "members": [{"member": "e⁻ + MoCp2H2 → MoCpH2⁺ (rearranged) + Cp + 2 e⁻ (X = H)", "note": "MoCpH2⁺ has 1 new H–H contact at a bonding distance (0.88 Å). So this value isn't comparable with an intact ion's. ", "ωB97M-V": 11.53, "PBE0-D3(BJ)": 11.5, "r²SCAN-D4": 11.51, "B2GP-PLYP-D3(BJ)": 12.04}, {"member": "e⁻ + MoCp2Me2 → MoCpMe2⁺ + Cp + 2 e⁻ (X = Me)", "note": "The singlet of MoCpMe2⁺ lies too close to its triplet to be sure of its spin.", "ωB97M-V": 9.87, "PBE0-D3(BJ)": 9.67, "r²SCAN-D4": 9.48, "B2GP-PLYP-D3(BJ)": 10.35}, {"member": "e⁻ + MoCp2F2 → MoCpF2⁺ + Cp + 2 e⁻ (X = F)", "note": "The singlet of MoCpF2⁺ lies too close to its triplet to be sure of its spin.", "ωB97M-V": 9.58, "PBE0-D3(BJ)": 9.44, "r²SCAN-D4": 9.38, "B2GP-PLYP-D3(BJ)": 9.94}, {"member": "e⁻ + MoCp2Cl2 → MoCpCl2⁺ + Cp + 2 e⁻ (X = Cl)", "ωB97M-V": 9.89, "PBE0-D3(BJ)": 9.67, "r²SCAN-D4": 9.45, "B2GP-PLYP-D3(BJ)": 10.24}, {"member": "e⁻ + MoCp2Br2 → MoCpBr2⁺ + Cp + 2 e⁻ (X = Br)", "ωB97M-V": 10.01, "PBE0-D3(BJ)": 9.73, "r²SCAN-D4": 9.45, "B2GP-PLYP-D3(BJ)": 10.28}, {"member": "e⁻ + MoCp2(NH2)2 → MoCp(NH2)2⁺ + Cp + 2 e⁻ (X = NH2, amido)", "note": "The singlet of MoCp(NH2)2⁺ lies too close to its triplet to be sure of its spin. ", "ωB97M-V": 8.31, "PBE0-D3(BJ)": 8.13, "r²SCAN-D4": 8.02, "B2GP-PLYP-D3(BJ)": 8.58}, {"member": "e⁻ + MoCp2(OH)2 → MoCp(OH)2⁺ + Cp + 2 e⁻ (X = OH, hydroxo)", "note": "The methods disagree on the spin of MoCp(OH)2⁺: the triplet is lower in r²SCAN-D4, by up to 0.03 eV. The relaxed MoCp(OH)2⁺ is taken as the singlet in every method.", "ωB97M-V": 8.55, "PBE0-D3(BJ)": 8.65, "r²SCAN-D4": 8.6, "B2GP-PLYP-D3(BJ)": 8.92}, {"member": "e⁻ + MoCp2(OMe)2 → MoCp(OMe)2⁺ + Cp + 2 e⁻ (X = OMe, methoxo)", "ωB97M-V": 7.98, "PBE0-D3(BJ)": 7.99, "r²SCAN-D4": 7.98, "B2GP-PLYP-D3(BJ)": 8.2}], "agreement": {"margin": 0.05, "all methods": {"on_each_member's_sign": {"agree": 8, "disagree": 0}, "on_each_pair's_order": {"agree": 24, "disagree": 1, "too_close_to_tell": 3}}, "PBE0-D3(BJ) against ωB97M-V": {"on_each_member's_sign": {"agree": 8, "disagree": 0}, "on_each_pair's_order": {"agree": 27, "disagree": 0, "too_close_to_tell": 1}, "mean_difference": -0.117, "mean_absolute_difference_as_percent_of_the_mean_size": 1.5, "mean_absolute_difference_in_changes_between_members_as_percent_of_their_mean_size": 11.6}, "r²SCAN-D4 against ωB97M-V": {"on_each_member's_sign": {"agree": 8, "disagree": 0}, "on_each_pair's_order": {"agree": 24, "disagree": 0, "too_close_to_tell": 4}, "mean_difference": -0.231, "mean_absolute_difference_as_percent_of_the_mean_size": 2.6, "mean_absolute_difference_in_changes_between_members_as_percent_of_their_mean_size": 20.4}, "B2GP-PLYP-D3(BJ) against ωB97M-V": {"on_each_member's_sign": {"agree": 8, "disagree": 0}, "on_each_pair's_order": {"agree": 25, "disagree": 1, "too_close_to_tell": 2}, "mean_difference": 0.354, "mean_absolute_difference_as_percent_of_the_mean_size": 3.7, "mean_absolute_difference_in_changes_between_members_as_percent_of_their_mean_size": 9.0}}}, {"quantity": "the threshold at 0 K of dissociative attachment, with the electron on what remains, in eV", "methods_and_checks": ["A threshold is the least energy that an electron has to bring for the parts at rest, with no barrier or resonance calculated, and a negative one means that the step gives out energy. Single points in PySCF, in a triple-zeta basis with diffuse functions (quadruple zeta for CCSD(T)), on ωB97X-D3(BJ) structures, with a shared spin–orbit shift and, unless the value is vertical, zero-point energy. A member may never have been made. Each ion has the lowest form that any start reached. Other isomers weren't searched for, and may lie lower. Thresholds of attachment aren't checked against measurements."], "members": [{"member": "e⁻ + MoCp2H2 → MoCpH2⁻ + Cp (X = H)", "note": "The double hybrid lies 0.62 eV outside the other functionals' range for this value. Either side may be wrong, as where one determinant describes a species badly.", "ωB97M-V": 3.77, "PBE0-D3(BJ)": 3.81, "r²SCAN-D4": 3.64, "B2GP-PLYP-D3(BJ)": 4.43}, {"member": "e⁻ + MoCp2Me2 → MoCpMe2⁻ + Cp (X = Me)", "note": "The quintet of MoCpMe2⁻ lies too close to its triplet to be sure of its spin. ", "ωB97M-V": 2.77, "PBE0-D3(BJ)": 2.86, "r²SCAN-D4": 2.76, "B2GP-PLYP-D3(BJ)": 3.36}, {"member": "e⁻ + MoCp2F2 → MoCpF2⁻ + Cp (X = F)", "ωB97M-V": 1.16, "PBE0-D3(BJ)": 1.19, "r²SCAN-D4": 1.23, "B2GP-PLYP-D3(BJ)": 1.58}, {"member": "e⁻ + MoCp2Cl2 → MoCpCl2⁻ + Cp (X = Cl)", "ωB97M-V": 0.76, "PBE0-D3(BJ)": 0.83, "r²SCAN-D4": 0.72, "B2GP-PLYP-D3(BJ)": 1.37}, {"member": "e⁻ + MoCp2Br2 → MoCpBr2⁻ + Cp (X = Br)", "ωB97M-V": 0.77, "PBE0-D3(BJ)": 0.82, "r²SCAN-D4": 0.67, "B2GP-PLYP-D3(BJ)": 1.39}, {"member": "e⁻ + MoCp2(NH2)2 → MoCp(NH2)2⁻ + Cp (X = NH2, amido)", "note": "The singlet of MoCp(NH2)2⁻ lies too close to its triplet to be sure of its spin. ", "ωB97M-V": 1.84, "PBE0-D3(BJ)": 1.94, "r²SCAN-D4": 1.89, "B2GP-PLYP-D3(BJ)": 2.31}, {"member": "e⁻ + MoCp2(OH)2 → MoCp(OH)2⁻ + Cp (X = OH, hydroxo)", "ωB97M-V": 1.54, "PBE0-D3(BJ)": 1.6, "r²SCAN-D4": 1.59, "B2GP-PLYP-D3(BJ)": 1.98}, {"member": "e⁻ + MoCp2(OMe)2 → MoCp(OMe)2⁻ + Cp (X = OMe, methoxo)", "ωB97M-V": 1.49, "PBE0-D3(BJ)": 1.51, "r²SCAN-D4": 1.53, "B2GP-PLYP-D3(BJ)": 1.96}], "agreement": {"margin": 0.05, "all methods": {"on_each_member's_sign": {"agree": 8, "disagree": 0}, "on_each_pair's_order": {"agree": 26, "disagree": 0, "too_close_to_tell": 2}}, "PBE0-D3(BJ) against ωB97M-V": {"on_each_member's_sign": {"agree": 8, "disagree": 0}, "on_each_pair's_order": {"agree": 26, "disagree": 0, "too_close_to_tell": 2}, "mean_difference": 0.0575, "mean_absolute_difference_as_percent_of_the_mean_size": 3.3, "mean_absolute_difference_in_changes_between_members_as_percent_of_their_mean_size": 2.9}, "r²SCAN-D4 against ωB97M-V": {"on_each_member's_sign": {"agree": 8, "disagree": 0}, "on_each_pair's_order": {"agree": 26, "disagree": 0, "too_close_to_tell": 2}, "mean_difference": -0.00875, "mean_absolute_difference_as_percent_of_the_mean_size": 3.5, "mean_absolute_difference_in_changes_between_members_as_percent_of_their_mean_size": 7.4}, "B2GP-PLYP-D3(BJ) against ωB97M-V": {"on_each_member's_sign": {"agree": 8, "disagree": 0}, "on_each_pair's_order": {"agree": 26, "disagree": 0, "too_close_to_tell": 2}, "mean_difference": 0.535, "mean_absolute_difference_as_percent_of_the_mean_size": 30.4, "mean_absolute_difference_in_changes_between_members_as_percent_of_their_mean_size": 9.4}}}]}